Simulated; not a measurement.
{"material": "amorphous AlNdO₃ on GaN", "family": "amorphous insulators on GaN and silicon carbide", "design": {"channel": "GaN", "host": "Al", "guest": "Nd", "share": 0.5, "nitrogen": 0}, "what": "one periodic stack of amorphous AlNdO₃ and GaN(0001), with two interfaces", "formula": "Al22Ga120Nd22H18N120O75", "method": "Quenched from the melt with the learned potential PET-MAD, and partly relaxed in r²SCAN (our DFT code) with the channel's inner planes held. The barriers use this stack's line-up, HSE06 edges for the channel, and dielectric-dependent PBE0 edges for the vibrating glass. The channel is two mirrored halves, whose backs are capped with hydrogen and face each other across a gap.", "check_against_measurements": {"summary": "Barriers for holes were compared with 18 photoemission values from three groups, mostly of simple oxides on GaN. A change of insulator within one group's values was 0.63 eV off, against 1.03 eV for predicting no change, but among the metal oxides alone it was hardly better than predicting no change. Barriers for electrons failed the same check (1.6 eV off, no better than no change), and oxynitrides, the interface's own dipole and the other properties are unchecked.", "properties": {"barrier for holes": {"bar": "missed, with an error in a change of 0.63 eV, where 0.5 was allowed and predicting no change gives 1.03", "least_change_taken_as_resolved": "0.65 eV"}}, "failed": {"barrier for electrons": "an error in a change of 1.63 eV, against a bar of 0.50 and 1.60 for predicting no change"}}, "known_limit": "Against 12 measured cases on GaN and SiC, ten of this method's conduction edges were within about 0.8 eV, as often high as low. MgO's was about 3 eV too low, and that of an oxide of Al and Ti 1.5 eV too high. So a change in the barrier for electrons between insulators was no better than predicting none. Where our DFT code holds a lanthanide's 4f shell in the core, it uses pslibrary's PAW files with an added f projector. That projector was set by agreement with VASP, so a repeat in VASP isn't wholly independent.", "caveats": ["The learned potential treated Nd as La. DFT has Nd with its 4f shell in the core, so the edges leave out any 4f levels.", "By our own rule, a cell is partly crystallised if its cations' strongest Bragg peak is over half a perfect crystal's. Glassy ones have 0.15 to 0.4 of it, and some lie between.", "The hybrid's gaps of these glasses can miss those of real films by about 2 eV either way. Silica's is 9.9 eV against a measured 8.9 (Afanas'ev and Stesmans, 2000), and MgO's barriers on GaN are 2.3 eV for holes and 0.1 for electrons, against a measured 1.2 and 2.8 (Supardan and colleagues, 2019)."], "against_photoemission": "This very pair wasn't compared. In the check's Al₂O₃ on GaN, the insulator's conduction edge over the channel's valence edge is 0.13 eV above the median of 3 series of measurements (whose values span 0.8 eV), and the barrier for holes is within 0.1 eV of the median of 2 series of measurements (whose values span 0.8 eV). In the check's Al₀.₆₄Ti₀.₃₆O₁.₆₈ on GaN, the insulator's conduction edge over the channel's valence edge is 1.55 eV above one group's measured value, and the barrier for holes is 0.66 eV above one group's measured value. This design may miss by another amount.", "quench_ps": 13.8, "partly_crystallised": false, "strongest_bragg_peak_of_the_cations": 0.196, "barriers_ev": {"electrons": 2.354, "holes": 0.581}, "r2scan_gap_at_one_k_point_ev": 2.101, "largest_force_left_ev_angstrom": 0.059, "structure_from_learned_potential": {"lattice_angstrom": [[9.567, 5.524, 0.0], [-9.567, 5.524, 0.0], [0.0, 0.0, 46.702]], "sites_fractional": [["Ga", 0.0019, 0.5018, 0.5991], ["Ga", 0.1723, 0.8352, 0.5989], ["Ga", 0.0005, 0.0071, 0.6003], ["Ga", 0.1691, 0.3365, 0.6021], ["Ga", 0.336, 0.6668, 0.6001], ["Ga", 0.329, 0.1638, 0.6004], ["Ga", 0.5053, 0.5033, 0.6005], ["Ga", 0.6681, 0.8407, 0.6005], ["Ga", 0.5036, 0.0046, 0.5988], ["Ga", 0.6707, 0.3375, 0.6012], ["Ga", 0.8429, 0.6671, 0.5994], ["Ga", 0.8358, 0.1697, 0.6016], ["N", 0.1702, 0.6669, 0.5861], ["N", 0.3372, 0.0034, 0.586], ["N", 0.1685, 0.1714, 0.587], ["N", 0.3381, 0.5019, 0.5873], ["N", 0.4993, 0.8346, 0.5871], ["N", 0.4995, 0.3323, 0.5885], ["N", 0.6728, 0.672, 0.5885], ["N", 0.8339, 0.0037, 0.5864], ["N", 0.6699, 0.1716, 0.5871], ["N", 0.8352, 0.499, 0.5855], ["N", 0.0065, 0.8405, 0.5874], ["N", 0.0025, 0.3343, 0.5877], ["Ga", 0.1672, 0.6664, 0.5445], ["Ga", 0.3339, 0.0006, 0.5444], ["Ga", 0.1669, 0.1676, 0.5451], ["Ga", 0.3335, 0.4997, 0.5452], ["Ga", 0.4998, 0.8332, 0.5448], ["Ga", 0.5, 0.3329, 0.5455], ["Ga", 0.6675, 0.6676, 0.5455], ["Ga", 0.8335, 0.0008, 0.5449], ["Ga", 0.6679, 0.168, 0.5451], ["Ga", 0.8334, 0.4994, 0.5443], ["Ga", 0.001, 0.8347, 0.5451], ["Ga", 0.0003, 0.3328, 0.5454], ["N", 0.0, 0.5, 0.5315], ["N", 0.1667, 0.8333, 0.5315], ["N", 0.0, 0.0, 0.5315], ["N", 0.1667, 0.3333, 0.5315], ["N", 0.3333, 0.6667, 0.5315], ["N", 0.3333, 0.1667, 0.5315], ["N", 0.5, 0.5, 0.5315], ["N", 0.6667, 0.8333, 0.5315], ["N", 0.5, 0.0, 0.5315], ["N", 0.6667, 0.3333, 0.5315], ["N", 0.8333, 0.6667, 0.5315], ["N", 0.8333, 0.1667, 0.5315], ["Ga", 0.0, 0.5, 0.4896], ["Ga", 0.1667, 0.8333, 0.4896], ["Ga", 0.0, 0.0, 0.4896], ["Ga", 0.1667, 0.3333, 0.4896], ["Ga", 0.3333, 0.6667, 0.4896], ["Ga", 0.3333, 0.1667, 0.4896], ["Ga", 0.5, 0.5, 0.4896], ["Ga", 0.6667, 0.8333, 0.4896], ["Ga", 0.5, 0.0, 0.4896], ["Ga", 0.6667, 0.3333, 0.4896], ["Ga", 0.8333, 0.6667, 0.4896], ["Ga", 0.8333, 0.1667, 0.4896], ["N", 0.1667, 0.6667, 0.4758], ["N", 0.3333, 1.0, 0.4758], ["N", 0.1667, 0.1667, 0.4758], ["N", 0.3333, 0.5, 0.4758], ["N", 0.5, 0.8333, 0.4758], ["N", 0.5, 0.3333, 0.4758], ["N", 0.6667, 0.6667, 0.4758], ["N", 0.8333, 1.0, 0.4758], ["N", 0.6667, 0.1667, 0.4758], ["N", 0.8333, 0.5, 0.4758], ["N", 0.0, 0.8333, 0.4758], ["N", 1.0, 0.3333, 0.4758], ["Ga", 0.1667, 0.6667, 0.4339], ["Ga", 0.3333, 1.0, 0.4339], ["Ga", 0.1667, 0.1667, 0.4339], ["Ga", 0.3333, 0.5, 0.4339], ["Ga", 0.5, 0.8333, 0.4339], ["Ga", 0.5, 0.3333, 0.4339], ["Ga", 0.6667, 0.6667, 0.4339], ["Ga", 0.8333, 1.0, 0.4339], ["Ga", 0.6667, 0.1667, 0.4339], ["Ga", 0.8333, 0.5, 0.4339], ["Ga", 0.0, 0.8333, 0.4339], ["Ga", 1.0, 0.3333, 0.4339], ["N", 0.0, 0.5, 0.4202], ["N", 0.1667, 0.8333, 0.4202], ["N", 0.0, 0.0, 0.4202], ["N", 0.1667, 0.3333, 0.4202], ["N", 0.3333, 0.6667, 0.4202], ["N", 0.3333, 0.1667, 0.4202], ["N", 0.5, 0.5, 0.4202], ["N", 0.6667, 0.8333, 0.4202], ["N", 0.5, 0.0, 0.4202], ["N", 0.6667, 0.3333, 0.4202], ["N", 0.8333, 0.6667, 0.4202], ["N", 0.8333, 0.1667, 0.4202], ["Ga", 0.0, 0.5, 0.3783], ["Ga", 0.1667, 0.8333, 0.3783], ["Ga", 0.0, 0.0, 0.3783], ["Ga", 0.1667, 0.3333, 0.3783], ["Ga", 0.3333, 0.6667, 0.3783], ["Ga", 0.3333, 0.1667, 0.3783], ["Ga", 0.5, 0.5, 0.3783], ["Ga", 0.6667, 0.8333, 0.3783], ["Ga", 0.5, 0.0, 0.3783], ["Ga", 0.6667, 0.3333, 0.3783], ["Ga", 0.8333, 0.6667, 0.3783], ["Ga", 0.8333, 0.1667, 0.3783], ["N", 0.1667, 0.6667, 0.3646], ["N", 0.3333, 1.0, 0.3646], ["N", 0.1667, 0.1667, 0.3646], ["N", 0.3333, 0.5, 0.3646], ["N", 0.5, 0.8333, 0.3646], ["N", 0.5, 0.3333, 0.3646], ["N", 0.6667, 0.6667, 0.3646], ["N", 0.8333, 1.0, 0.3646], ["N", 0.6667, 0.1667, 0.3646], ["N", 0.8333, 0.5, 0.3646], ["N", 0.0, 0.8333, 0.3646], ["N", 1.0, 0.3333, 0.3646], ["H", 0.3333, 1.0, 0.3428], ["H", 0.1667, 0.1667, 0.3428], ["H", 0.3333, 0.5, 0.3428], ["H", 0.5, 0.8333, 0.3428], ["H", 0.6667, 0.6667, 0.3428], ["H", 0.6667, 0.1667, 0.3428], ["H", 0.8333, 0.5, 0.3428], ["H", 0.0, 0.8333, 0.3428], ["H", 1.0, 0.3333, 0.3428], ["Ga", 0.0039, 0.5012, 0.0018], ["Ga", 0.1673, 0.8335, 0.002], ["Ga", 0.9987, 0.0001, 0.0029], ["Ga", 0.1615, 0.3301, 0.0025], ["Ga", 0.3349, 0.6691, 0.0016], ["Ga", 0.3322, 0.1644, 0.0005], ["Ga", 0.4932, 0.495, 0.0001], ["Ga", 0.6649, 0.8296, 0.997], ["Ga", 0.4993, 0.0032, 0.9968], ["Ga", 0.6669, 0.3351, 0.9988], ["Ga", 0.8313, 0.6653, 0.0026], ["Ga", 0.8287, 0.1642, 0.9991], ["N", 0.1666, 0.6675, 0.0151], ["N", 0.3333, 0.9992, 0.0135], ["N", 0.166, 0.165, 0.0152], ["N", 0.3295, 0.4988, 0.0141], ["N", 0.5035, 0.8378, 0.0127], ["N", 0.5005, 0.3324, 0.0136], ["N", 0.6623, 0.6624, 0.013], ["N", 0.8287, 0.996, 0.0134], ["N", 0.6651, 0.1684, 0.0125], ["N", 0.8346, 0.4996, 0.0138], ["N", 0.9988, 0.8326, 0.0144], ["N", 0.9959, 0.3319, 0.0141], ["Ga", 0.1669, 0.6667, 0.0565], ["Ga", 0.3346, 0.0004, 0.0555], ["Ga", 0.1672, 0.1665, 0.0565], ["Ga", 0.3332, 0.5001, 0.056], ["Ga", 0.5016, 0.8353, 0.0548], ["Ga", 0.5006, 0.3334, 0.0555], ["Ga", 0.6654, 0.6667, 0.0554], ["Ga", 0.8316, 0.9991, 0.0554], ["Ga", 0.6661, 0.1666, 0.0548], ["Ga", 0.833, 0.4991, 0.0559], ["Ga", 0.0002, 0.8334, 0.0565], ["Ga", 0.9989, 0.3326, 0.056], ["N", 0.0, 0.5, 0.0693], ["N", 0.1667, 0.8333, 0.0693], ["N", 0.0, 0.0, 0.0693], ["N", 0.1667, 0.3333, 0.0693], ["N", 0.3333, 0.6667, 0.0693], ["N", 0.3333, 0.1667, 0.0693], ["N", 0.5, 0.5, 0.0693], ["N", 0.6667, 0.8333, 0.0693], ["N", 0.5, 0.0, 0.0693], ["N", 0.6667, 0.3333, 0.0693], ["N", 0.8333, 0.6667, 0.0693], ["N", 0.8333, 0.1667, 0.0693], ["Ga", 0.0, 0.5, 0.1112], ["Ga", 0.1667, 0.8333, 0.1112], ["Ga", 0.0, 0.0, 0.1112], ["Ga", 0.1667, 0.3333, 0.1112], ["Ga", 0.3333, 0.6667, 0.1112], ["Ga", 0.3333, 0.1667, 0.1112], ["Ga", 0.5, 0.5, 0.1112], ["Ga", 0.6667, 0.8333, 0.1112], ["Ga", 0.5, 0.0, 0.1112], ["Ga", 0.6667, 0.3333, 0.1112], ["Ga", 0.8333, 0.6667, 0.1112], ["Ga", 0.8333, 0.1667, 0.1112], ["N", 0.1667, 0.6667, 0.1249], ["N", 0.3333, 1.0, 0.1249], ["N", 0.1667, 0.1667, 0.1249], ["N", 0.3333, 0.5, 0.1249], ["N", 0.5, 0.8333, 0.1249], ["N", 0.5, 0.3333, 0.1249], ["N", 0.6667, 0.6667, 0.1249], ["N", 0.8333, 1.0, 0.1249], ["N", 0.6667, 0.1667, 0.1249], ["N", 0.8333, 0.5, 0.1249], ["N", 0.0, 0.8333, 0.1249], ["N", 1.0, 0.3333, 0.1249], ["Ga", 0.1667, 0.6667, 0.1668], ["Ga", 0.3333, 1.0, 0.1668], ["Ga", 0.1667, 0.1667, 0.1668], ["Ga", 0.3333, 0.5, 0.1668], ["Ga", 0.5, 0.8333, 0.1668], ["Ga", 0.5, 0.3333, 0.1668], ["Ga", 0.6667, 0.6667, 0.1668], ["Ga", 0.8333, 1.0, 0.1668], ["Ga", 0.6667, 0.1667, 0.1668], ["Ga", 0.8333, 0.5, 0.1668], ["Ga", 0.0, 0.8333, 0.1668], ["Ga", 1.0, 0.3333, 0.1668], ["N", 0.0, 0.5, 0.1805], ["N", 0.1667, 0.8333, 0.1805], ["N", 0.0, 0.0, 0.1805], ["N", 0.1667, 0.3333, 0.1805], ["N", 0.3333, 0.6667, 0.1805], ["N", 0.3333, 0.1667, 0.1805], ["N", 0.5, 0.5, 0.1805], ["N", 0.6667, 0.8333, 0.1805], ["N", 0.5, 0.0, 0.1805], ["N", 0.6667, 0.3333, 0.1805], ["N", 0.8333, 0.6667, 0.1805], ["N", 0.8333, 0.1667, 0.1805], ["Ga", 0.0, 0.5, 0.2224], ["Ga", 0.1667, 0.8333, 0.2224], ["Ga", 0.0, 0.0, 0.2224], ["Ga", 0.1667, 0.3333, 0.2224], ["Ga", 0.3333, 0.6667, 0.2224], ["Ga", 0.3333, 0.1667, 0.2224], ["Ga", 0.5, 0.5, 0.2224], ["Ga", 0.6667, 0.8333, 0.2224], ["Ga", 0.5, 0.0, 0.2224], ["Ga", 0.6667, 0.3333, 0.2224], ["Ga", 0.8333, 0.6667, 0.2224], ["Ga", 0.8333, 0.1667, 0.2224], ["N", 0.1667, 0.6667, 0.2362], ["N", 0.3333, 1.0, 0.2362], ["N", 0.1667, 0.1667, 0.2362], ["N", 0.3333, 0.5, 0.2362], ["N", 0.5, 0.8333, 0.2362], ["N", 0.5, 0.3333, 0.2362], ["N", 0.6667, 0.6667, 0.2362], ["N", 0.8333, 1.0, 0.2362], ["N", 0.6667, 0.1667, 0.2362], ["N", 0.8333, 0.5, 0.2362], ["N", 0.0, 0.8333, 0.2362], ["N", 1.0, 0.3333, 0.2362], ["H", 0.3333, 1.0, 0.258], ["H", 0.1667, 0.1667, 0.258], ["H", 0.3333, 0.5, 0.258], ["H", 0.5, 0.8333, 0.258], ["H", 0.6667, 0.6667, 0.258], ["H", 0.6667, 0.1667, 0.258], ["H", 0.8333, 0.5, 0.258], ["H", 0.0, 0.8333, 0.258], ["H", 1.0, 0.3333, 0.258], ["Nd", 0.5831, 0.7701, 0.8504], ["Al", 0.001, 0.8391, 0.9493], ["O", 0.9978, 0.6609, 0.7931], ["O", 0.3963, 0.999, 0.7511], ["O", 0.1726, 0.1916, 0.6877], ["O", 0.9607, 0.1512, 0.7771], ["Nd", 0.4841, 0.4914, 0.7986], ["O", 0.4973, 0.0215, 0.9578], ["O", 0.0344, 0.7138, 0.8609], ["O", 0.9857, 0.9746, 0.8455], ["O", 0.3531, 0.4813, 0.6926], ["O", 0.454, 0.4683, 0.9609], ["Nd", 0.9045, 0.3045, 0.8972], ["Al", 0.1739, 0.6819, 0.9471], ["Nd", 0.2773, 0.8262, 0.8673], ["O", 0.526, 0.9174, 0.8794], ["O", 0.6855, 0.694, 0.8119], ["O", 0.8475, 0.1567, 0.9607], ["Al", 0.6617, 0.0184, 0.6545], ["Al", 0.9579, 0.0227, 0.7549], ["O", 0.1447, 0.2921, 0.9629], ["Al", 0.6713, 0.8031, 0.7828], ["O", 0.5116, 0.6679, 0.9013], ["Nd", 0.6306, 0.603, 0.9275], ["O", 0.0572, 0.3797, 0.8608], ["O", 0.7414, 0.5547, 0.6828], ["Al", 0.9872, 0.1428, 0.9487], ["Nd", 0.7798, 0.6652, 0.7327], ["Al", 0.3402, 0.4961, 0.6553], ["O", 0.2316, 0.6724, 0.7542], ["Nd", 0.5333, 0.9899, 0.7907], ["O", 0.3358, 0.661, 0.8492], ["Al", 0.1548, 0.8437, 0.6975], ["O", 0.1564, 0.6873, 0.6881], ["O", 0.879, 0.5354, 0.9117], ["O", 0.8956, 0.0299, 0.7204], ["O", 0.6635, 0.1973, 0.8962], ["O", 0.0561, 0.3504, 0.7278], ["O", 0.3842, 0.2881, 0.7351], ["Nd", 0.2083, 0.6217, 0.8046], ["O", 0.6485, 0.7943, 0.9582], ["O", 0.318, 0.6376, 0.6415], ["O", 0.2433, 0.3698, 0.7731], ["O", 0.0449, 0.7755, 0.7278], ["Al", 0.351, 0.9931, 0.6538], ["O", 0.227, 0.8299, 0.637], ["O", 0.2369, 0.7179, 0.9125], ["O", 0.6209, 0.8865, 0.7509], ["O", 0.6947, 0.377, 0.9593], ["O", 0.4726, 0.3012, 0.6835], ["Al", 0.2778, 0.2293, 0.7653], ["Al", 0.6342, 0.088, 0.8665], ["O", 0.9856, 0.8299, 0.9125], ["Al", 0.3035, 0.3148, 0.9488], ["O", 0.1866, 0.3532, 0.6413], ["O", 0.6554, 0.4244, 0.8311], ["Al", 0.6321, 0.5006, 0.8623], ["Nd", 0.9738, 0.1636, 0.8293], ["Nd", 0.9121, 0.764, 0.8239], ["O", 0.2943, 0.295, 0.9124], ["O", 0.7814, 0.474, 0.7485], ["Nd", 0.4179, 0.2092, 0.8417], ["Nd", 0.5368, 0.1826, 0.7255], ["O", 0.6883, 0.3795, 0.6404], ["Al", 0.9249, 0.6817, 0.8897], ["O", 0.5004, 0.5053, 0.6416], ["Nd", 0.8167, 0.8039, 0.664], ["O", 0.8141, 0.164, 0.6408], ["Al", 0.7124, 0.9372, 0.7178], ["Al", 0.8545, 0.5023, 0.659], ["O", 0.0116, 0.414, 0.7853], ["Al", 0.3379, 0.3144, 0.7007], ["Nd", 0.1793, 0.8781, 0.7693], ["O", 0.2184, 0.2408, 0.8518], ["O", 0.1413, 0.8165, 0.9615], ["Nd", 0.9756, 0.2441, 0.6831], ["O", 0.6655, 0.8706, 0.6398], ["O", 0.8554, 0.6724, 0.9614], ["O", 0.6631, 0.2003, 0.7675], ["O", 0.29, 0.1036, 0.6394], ["O", 0.0148, 0.5298, 0.6387], ["O", 0.7702, 0.6647, 0.873], ["Al", 0.1769, 0.6637, 0.6524], ["O", 0.3819, 0.234, 0.7941], ["O", 0.6936, 0.9321, 0.8101], ["Nd", 0.2865, 0.4551, 0.8775], ["O", 0.9921, 0.1582, 0.9121], ["O", 0.8513, 0.8547, 0.7695], ["O", 0.0144, 0.5282, 0.9607], ["O", 0.1335, 0.0648, 0.7589], ["O", 0.329, 0.179, 0.9615], ["O", 0.5703, 0.4035, 0.8937], ["Nd", 0.4175, 0.6584, 0.7368], ["Nd", 0.5006, 0.8453, 0.9302], ["O", 0.4489, 0.694, 0.7913], ["O", 0.06, 0.8993, 0.6768], ["O", 0.9943, 0.0298, 0.6395], ["O", 0.6806, 0.0366, 0.6919], ["O", 0.8931, 0.4112, 0.6866], ["O", 0.5627, 0.1144, 0.8354], ["O", 0.999, 0.9912, 0.9616], ["O", 0.4856, 0.5121, 0.8493], ["O", 0.5899, 0.6242, 0.7583], ["O", 0.8689, 0.6588, 0.6377], ["Al", 0.8563, 0.5154, 0.9484], ["O", 0.5115, 0.0198, 0.6399], ["Nd", 0.7925, 0.3949, 0.7931], ["Nd", 0.1166, 0.0687, 0.888], ["Al", 0.0671, 0.3201, 0.7642], ["O", 0.2892, 0.8654, 0.8129], ["O", 0.3291, 0.0597, 0.8832], ["Nd", 0.0094, 0.5344, 0.729], ["Nd", 0.4934, 0.2001, 0.9231], ["Al", 0.5914, 0.4344, 0.6626], ["O", 0.329, 0.9816, 0.6905], ["Al", 0.1397, 0.068, 0.6614], ["O", 0.317, 0.6839, 0.9632], ["O", 0.6677, 0.7715, 0.7036], ["O", 0.8061, 0.1254, 0.8616]]}, "structure_after_r2scan": {"lattice_angstrom": [[9.567, 5.524, 0.0], [-9.567, 5.524, 0.0], [0.0, 0.0, 46.702]], "sites_fractional": [["Ga", 0.0009, 0.4996, 0.5992], ["Ga", 0.1714, 0.8321, 0.5995], ["Ga", 0.999, 0.0039, 0.6009], ["Ga", 0.1686, 0.334, 0.6029], ["Ga", 0.3349, 0.6637, 0.6012], ["Ga", 0.3275, 0.1606, 0.6013], ["Ga", 0.5032, 0.5, 0.6019], ["Ga", 0.6678, 0.8368, 0.6013], ["Ga", 0.5026, 0.0018, 0.5998], ["Ga", 0.6685, 0.3347, 0.6017], ["Ga", 0.8407, 0.6639, 0.5997], ["Ga", 0.835, 0.1667, 0.6028], ["N", 0.1702, 0.6649, 0.5862], ["N", 0.3366, 0.0009, 0.5865], ["N", 0.1676, 0.1685, 0.5873], ["N", 0.3378, 0.5001, 0.5876], ["N", 0.4987, 0.8321, 0.5876], ["N", 0.4977, 0.3299, 0.5888], ["N", 0.6703, 0.6681, 0.5885], ["N", 0.8329, 0.001, 0.5866], ["N", 0.6689, 0.169, 0.5876], ["N", 0.8334, 0.4958, 0.5856], ["N", 0.0058, 0.8374, 0.5875], ["N", 0.0015, 0.3317, 0.5881], ["Ga", 0.1674, 0.6663, 0.5448], ["Ga", 0.334, 0.0005, 0.5449], ["Ga", 0.1668, 0.1673, 0.5456], ["Ga", 0.3336, 0.4997, 0.5457], ["Ga", 0.4996, 0.8328, 0.5454], ["Ga", 0.4996, 0.3327, 0.546], ["Ga", 0.6669, 0.667, 0.5459], ["Ga", 0.8333, 0.0006, 0.5453], ["Ga", 0.6678, 0.1677, 0.5457], ["Ga", 0.8331, 0.4991, 0.5446], ["Ga", 0.001, 0.8345, 0.5454], ["Ga", 0.0001, 0.3323, 0.5459], ["N", 0.0, 0.5, 0.5315], ["N", 0.1667, 0.8333, 0.5315], ["N", 0.0, 0.0, 0.5315], ["N", 0.1667, 0.3333, 0.5315], ["N", 0.3333, 0.6667, 0.5315], ["N", 0.3333, 0.1667, 0.5315], ["N", 0.5, 0.5, 0.5315], ["N", 0.6667, 0.8333, 0.5315], ["N", 0.5, 0.0, 0.5315], ["N", 0.6667, 0.3333, 0.5315], ["N", 0.8333, 0.6667, 0.5315], ["N", 0.8333, 0.1667, 0.5315], ["Ga", 0.0, 0.5, 0.4896], ["Ga", 0.1667, 0.8333, 0.4896], ["Ga", 0.0, 0.0, 0.4896], ["Ga", 0.1667, 0.3333, 0.4896], ["Ga", 0.3333, 0.6667, 0.4896], ["Ga", 0.3333, 0.1667, 0.4896], ["Ga", 0.5, 0.5, 0.4896], ["Ga", 0.6667, 0.8333, 0.4896], ["Ga", 0.5, 0.0, 0.4896], ["Ga", 0.6667, 0.3333, 0.4896], ["Ga", 0.8333, 0.6667, 0.4896], ["Ga", 0.8333, 0.1667, 0.4896], ["N", 0.1667, 0.6667, 0.4758], ["N", 0.3333, 1.0, 0.4758], ["N", 0.1667, 0.1667, 0.4758], ["N", 0.3333, 0.5, 0.4758], ["N", 0.5, 0.8333, 0.4758], ["N", 0.5, 0.3333, 0.4758], ["N", 0.6667, 0.6667, 0.4758], ["N", 0.8333, 1.0, 0.4758], ["N", 0.6667, 0.1667, 0.4758], ["N", 0.8333, 0.5, 0.4758], ["N", 0.0, 0.8333, 0.4758], ["N", 1.0, 0.3333, 0.4758], ["Ga", 0.1667, 0.6667, 0.4339], ["Ga", 0.3333, 1.0, 0.4339], ["Ga", 0.1667, 0.1667, 0.4339], ["Ga", 0.3333, 0.5, 0.4339], ["Ga", 0.5, 0.8333, 0.4339], ["Ga", 0.5, 0.3333, 0.4339], ["Ga", 0.6667, 0.6667, 0.4339], ["Ga", 0.8333, 1.0, 0.4339], ["Ga", 0.6667, 0.1667, 0.4339], ["Ga", 0.8333, 0.5, 0.4339], ["Ga", 0.0, 0.8333, 0.4339], ["Ga", 1.0, 0.3333, 0.4339], ["N", 0.0, 0.5, 0.4202], ["N", 0.1667, 0.8333, 0.4202], ["N", 0.0, 0.0, 0.4202], ["N", 0.1667, 0.3333, 0.4202], ["N", 0.3333, 0.6667, 0.4202], ["N", 0.3333, 0.1667, 0.4202], ["N", 0.5, 0.5, 0.4202], ["N", 0.6667, 0.8333, 0.4202], ["N", 0.5, 0.0, 0.4202], ["N", 0.6667, 0.3333, 0.4202], ["N", 0.8333, 0.6667, 0.4202], ["N", 0.8333, 0.1667, 0.4202], ["Ga", 0.0, 0.5, 0.3783], ["Ga", 0.1667, 0.8333, 0.3783], ["Ga", 0.0, 0.0, 0.3783], ["Ga", 0.1667, 0.3333, 0.3783], ["Ga", 0.3333, 0.6667, 0.3783], ["Ga", 0.3333, 0.1667, 0.3783], ["Ga", 0.5, 0.5, 0.3783], ["Ga", 0.6667, 0.8333, 0.3783], ["Ga", 0.5, 0.0, 0.3783], ["Ga", 0.6667, 0.3333, 0.3783], ["Ga", 0.8333, 0.6667, 0.3783], ["Ga", 0.8333, 0.1667, 0.3783], ["N", 0.1667, 0.6667, 0.3646], ["N", 0.3333, 1.0, 0.3646], ["N", 0.1667, 0.1667, 0.3646], ["N", 0.3333, 0.5, 0.3646], ["N", 0.5, 0.8333, 0.3646], ["N", 0.5, 0.3333, 0.3646], ["N", 0.6667, 0.6667, 0.3646], ["N", 0.8333, 1.0, 0.3646], ["N", 0.6667, 0.1667, 0.3646], ["N", 0.8333, 0.5, 0.3646], ["N", 0.0, 0.8333, 0.3646], ["N", 1.0, 0.3333, 0.3646], ["H", 0.3333, 1.0, 0.3428], ["H", 0.1667, 0.1667, 0.3428], ["H", 0.3333, 0.5, 0.3428], ["H", 0.5, 0.8333, 0.3428], ["H", 0.6667, 0.6667, 0.3428], ["H", 0.6667, 0.1667, 0.3428], ["H", 0.8333, 0.5, 0.3428], ["H", 0.0, 0.8333, 0.3428], ["H", 1.0, 0.3333, 0.3428], ["Ga", 0.0039, 0.503, 0.001], ["Ga", 0.1659, 0.8348, 0.0013], ["Ga", 0.9976, 0.0027, 0.0017], ["Ga", 0.1607, 0.3309, 0.0017], ["Ga", 0.3335, 0.6699, 0.0006], ["Ga", 0.3323, 0.1651, 0.0002], ["Ga", 0.4921, 0.495, 0.9997], ["Ga", 0.6626, 0.8295, 0.9961], ["Ga", 0.4987, 0.0032, 0.9955], ["Ga", 0.6666, 0.336, 0.998], ["Ga", 0.83, 0.6654, 0.0017], ["Ga", 0.8282, 0.1653, 0.9987], ["N", 0.166, 0.6692, 0.0148], ["N", 0.3329, 0.9995, 0.0132], ["N", 0.1654, 0.1659, 0.0148], ["N", 0.3287, 0.4997, 0.0137], ["N", 0.5021, 0.838, 0.0123], ["N", 0.5005, 0.3333, 0.0135], ["N", 0.6616, 0.6627, 0.0127], ["N", 0.8275, 0.9963, 0.0131], ["N", 0.6638, 0.1687, 0.0121], ["N", 0.8345, 0.5008, 0.0135], ["N", 0.9971, 0.8342, 0.0138], ["N", 0.9963, 0.3338, 0.0138], ["Ga", 0.1668, 0.6669, 0.0561], ["Ga", 0.3346, 0.0003, 0.0551], ["Ga", 0.167, 0.1665, 0.0561], ["Ga", 0.3329, 0.5002, 0.0556], ["Ga", 0.5014, 0.8354, 0.0543], ["Ga", 0.5007, 0.3335, 0.0552], ["Ga", 0.6653, 0.6667, 0.055], ["Ga", 0.8313, 0.999, 0.0549], ["Ga", 0.6656, 0.1666, 0.0543], ["Ga", 0.833, 0.4993, 0.0555], ["Ga", 0.9999, 0.8337, 0.0559], ["Ga", 0.999, 0.333, 0.0556], ["N", 0.0, 0.5, 0.0693], ["N", 0.1667, 0.8333, 0.0693], ["N", 0.0, 0.0, 0.0693], ["N", 0.1667, 0.3333, 0.0693], ["N", 0.3333, 0.6667, 0.0693], ["N", 0.3333, 0.1667, 0.0693], ["N", 0.5, 0.5, 0.0693], ["N", 0.6667, 0.8333, 0.0693], ["N", 0.5, 0.0, 0.0693], ["N", 0.6667, 0.3333, 0.0693], ["N", 0.8333, 0.6667, 0.0693], ["N", 0.8333, 0.1667, 0.0693], ["Ga", 0.0, 0.5, 0.1112], ["Ga", 0.1667, 0.8333, 0.1112], ["Ga", 0.0, 0.0, 0.1112], ["Ga", 0.1667, 0.3333, 0.1112], ["Ga", 0.3333, 0.6667, 0.1112], ["Ga", 0.3333, 0.1667, 0.1112], ["Ga", 0.5, 0.5, 0.1112], ["Ga", 0.6667, 0.8333, 0.1112], ["Ga", 0.5, 0.0, 0.1112], ["Ga", 0.6667, 0.3333, 0.1112], ["Ga", 0.8333, 0.6667, 0.1112], ["Ga", 0.8333, 0.1667, 0.1112], ["N", 0.1667, 0.6667, 0.1249], ["N", 0.3333, 1.0, 0.1249], ["N", 0.1667, 0.1667, 0.1249], ["N", 0.3333, 0.5, 0.1249], ["N", 0.5, 0.8333, 0.1249], ["N", 0.5, 0.3333, 0.1249], ["N", 0.6667, 0.6667, 0.1249], ["N", 0.8333, 1.0, 0.1249], ["N", 0.6667, 0.1667, 0.1249], ["N", 0.8333, 0.5, 0.1249], ["N", 0.0, 0.8333, 0.1249], ["N", 1.0, 0.3333, 0.1249], ["Ga", 0.1667, 0.6667, 0.1668], ["Ga", 0.3333, 1.0, 0.1668], ["Ga", 0.1667, 0.1667, 0.1668], ["Ga", 0.3333, 0.5, 0.1668], ["Ga", 0.5, 0.8333, 0.1668], ["Ga", 0.5, 0.3333, 0.1668], ["Ga", 0.6667, 0.6667, 0.1668], ["Ga", 0.8333, 1.0, 0.1668], ["Ga", 0.6667, 0.1667, 0.1668], ["Ga", 0.8333, 0.5, 0.1668], ["Ga", 0.0, 0.8333, 0.1668], ["Ga", 1.0, 0.3333, 0.1668], ["N", 0.0, 0.5, 0.1805], ["N", 0.1667, 0.8333, 0.1805], ["N", 0.0, 0.0, 0.1805], ["N", 0.1667, 0.3333, 0.1805], ["N", 0.3333, 0.6667, 0.1805], ["N", 0.3333, 0.1667, 0.1805], ["N", 0.5, 0.5, 0.1805], ["N", 0.6667, 0.8333, 0.1805], ["N", 0.5, 0.0, 0.1805], ["N", 0.6667, 0.3333, 0.1805], ["N", 0.8333, 0.6667, 0.1805], ["N", 0.8333, 0.1667, 0.1805], ["Ga", 0.0, 0.5, 0.2224], ["Ga", 0.1667, 0.8333, 0.2224], ["Ga", 0.0, 0.0, 0.2224], ["Ga", 0.1667, 0.3333, 0.2224], ["Ga", 0.3333, 0.6667, 0.2224], ["Ga", 0.3333, 0.1667, 0.2224], ["Ga", 0.5, 0.5, 0.2224], ["Ga", 0.6667, 0.8333, 0.2224], ["Ga", 0.5, 0.0, 0.2224], ["Ga", 0.6667, 0.3333, 0.2224], ["Ga", 0.8333, 0.6667, 0.2224], ["Ga", 0.8333, 0.1667, 0.2224], ["N", 0.1667, 0.6667, 0.2362], ["N", 0.3333, 1.0, 0.2362], ["N", 0.1667, 0.1667, 0.2362], ["N", 0.3333, 0.5, 0.2362], ["N", 0.5, 0.8333, 0.2362], ["N", 0.5, 0.3333, 0.2362], ["N", 0.6667, 0.6667, 0.2362], ["N", 0.8333, 1.0, 0.2362], ["N", 0.6667, 0.1667, 0.2362], ["N", 0.8333, 0.5, 0.2362], ["N", 0.0, 0.8333, 0.2362], ["N", 1.0, 0.3333, 0.2362], ["H", 0.3333, 1.0, 0.258], ["H", 0.1667, 0.1667, 0.258], ["H", 0.3333, 0.5, 0.258], ["H", 0.5, 0.8333, 0.258], ["H", 0.6667, 0.6667, 0.258], ["H", 0.6667, 0.1667, 0.258], ["H", 0.8333, 0.5, 0.258], ["H", 0.0, 0.8333, 0.258], ["H", 1.0, 0.3333, 0.258], ["Nd", 0.5671, 0.7478, 0.8511], ["Al", 0.9954, 0.8413, 0.9486], ["O", 0.9697, 0.6376, 0.7974], ["O", 0.3691, 0.9645, 0.7523], ["O", 0.1631, 0.1857, 0.6888], ["O", 0.9473, 0.1284, 0.7795], ["Nd", 0.4575, 0.4738, 0.7993], ["O", 0.4952, 0.0167, 0.9565], ["O", 0.0465, 0.7374, 0.8611], ["O", 0.9674, 0.9744, 0.8464], ["O", 0.3439, 0.4724, 0.695], ["O", 0.4525, 0.4662, 0.9606], ["Nd", 0.8961, 0.3081, 0.8921], ["Al", 0.1737, 0.689, 0.9457], ["Nd", 0.2917, 0.8412, 0.8648], ["O", 0.5393, 0.9094, 0.88], ["O", 0.6681, 0.6729, 0.8129], ["O", 0.849, 0.1636, 0.9606], ["Al", 0.6594, 0.0069, 0.6552], ["Al", 0.9477, 0.0033, 0.7571], ["O", 0.1448, 0.2927, 0.9622], ["Al", 0.6584, 0.7813, 0.7828], ["O", 0.4966, 0.6506, 0.9016], ["Nd", 0.6253, 0.5996, 0.9281], ["O", 0.0654, 0.3934, 0.858], ["O", 0.7436, 0.5475, 0.6837], ["Al", 0.9852, 0.1504, 0.9466], ["Nd", 0.7613, 0.6452, 0.7341], ["Al", 0.335, 0.488, 0.6574], ["O", 0.1883, 0.6417, 0.7566], ["Nd", 0.5054, 0.9725, 0.7923], ["O", 0.3312, 0.6551, 0.8506], ["Al", 0.1458, 0.8352, 0.6989], ["O", 0.1484, 0.6799, 0.6888], ["O", 0.8898, 0.5372, 0.9103], ["O", 0.8859, 0.0222, 0.7233], ["O", 0.6547, 0.1866, 0.8956], ["O", 0.0284, 0.333, 0.7308], ["O", 0.3622, 0.2594, 0.737], ["Nd", 0.1742, 0.5932, 0.8104], ["O", 0.6417, 0.7919, 0.9575], ["O", 0.3133, 0.63, 0.6424], ["O", 0.2199, 0.3407, 0.7738], ["O", 0.0217, 0.7573, 0.7272], ["Al", 0.3481, 0.9865, 0.6551], ["O", 0.2257, 0.8251, 0.6375], ["O", 0.2452, 0.7374, 0.912], ["O", 0.5966, 0.8603, 0.7509], ["O", 0.6939, 0.3771, 0.9585], ["O", 0.4697, 0.2987, 0.6865], ["Al", 0.2583, 0.2026, 0.768], ["Al", 0.6252, 0.0793, 0.8656], ["O", 0.977, 0.8322, 0.912], ["Al", 0.3025, 0.312, 0.948], ["O", 0.1878, 0.346, 0.6416], ["O", 0.6542, 0.3975, 0.8354], ["Al", 0.6317, 0.4885, 0.864], ["Nd", 0.9866, 0.1799, 0.8293], ["Nd", 0.8977, 0.7613, 0.8259], ["O", 0.2862, 0.2867, 0.912], ["O", 0.7775, 0.4591, 0.748], ["Nd", 0.4138, 0.2114, 0.8438], ["Nd", 0.5076, 0.1592, 0.7294], ["O", 0.6815, 0.3722, 0.6409], ["Al", 0.931, 0.6871, 0.8893], ["O", 0.4953, 0.4966, 0.643], ["Nd", 0.8212, 0.7976, 0.6649], ["O", 0.8107, 0.1534, 0.6416], ["Al", 0.7021, 0.9176, 0.7191], ["Al", 0.8504, 0.4934, 0.659], ["O", 0.9883, 0.3771, 0.7925], ["Al", 0.3285, 0.3047, 0.7029], ["Nd", 0.1513, 0.8357, 0.7701], ["O", 0.2099, 0.2368, 0.8518], ["O", 0.1369, 0.82, 0.961], ["Nd", 0.9541, 0.2191, 0.6876], ["O", 0.6664, 0.8604, 0.6405], ["O", 0.8507, 0.6712, 0.9602], ["O", 0.6293, 0.1854, 0.771], ["O", 0.2893, 0.0997, 0.6404], ["O", 0.0121, 0.5305, 0.6382], ["O", 0.7705, 0.6572, 0.8723], ["Al", 0.1728, 0.6583, 0.6532], ["O", 0.3686, 0.2251, 0.7969], ["O", 0.6434, 0.8903, 0.8096], ["Nd", 0.2827, 0.4466, 0.8776], ["O", 0.9871, 0.1688, 0.9097], ["O", 0.8352, 0.8335, 0.7701], ["O", 0.0147, 0.5339, 0.9602], ["O", 0.1187, 0.0336, 0.7625], ["O", 0.3316, 0.1795, 0.9614], ["O", 0.5752, 0.405, 0.8972], ["Nd", 0.3838, 0.639, 0.7422], ["Nd", 0.4911, 0.8348, 0.9285], ["O", 0.3876, 0.6338, 0.7912], ["O", 0.0597, 0.8973, 0.6772], ["O", 0.9911, 0.0215, 0.6399], ["O", 0.6814, 0.023, 0.6924], ["O", 0.891, 0.3962, 0.6846], ["O", 0.5043, 0.0629, 0.8392], ["O", 0.995, 0.9952, 0.9603], ["O", 0.4784, 0.4877, 0.8504], ["O", 0.572, 0.6084, 0.7601], ["O", 0.8603, 0.6506, 0.6378], ["Al", 0.8552, 0.514, 0.947], ["O", 0.5087, 0.011, 0.641], ["Nd", 0.7835, 0.3883, 0.794], ["Nd", 0.1076, 0.0641, 0.8869], ["Al", 0.045, 0.3001, 0.7666], ["O", 0.2669, 0.8364, 0.8125], ["O", 0.3202, 0.0597, 0.8847], ["Nd", 0.9897, 0.5193, 0.7265], ["Nd", 0.4859, 0.191, 0.9226], ["Al", 0.588, 0.4275, 0.6646], ["O", 0.3235, 0.9721, 0.6918], ["Al", 0.1372, 0.0659, 0.6621], ["O", 0.3123, 0.6837, 0.9625], ["O", 0.6815, 0.7634, 0.7035], ["O", 0.7982, 0.1545, 0.8541]]}, "definitions": "The barrier for holes is the channel's valence edge less the insulator's, and that for electrons is the insulator's conduction edge less the channel's. By our own rule, the glass's valence edge passes over one filled level for every 20 anions, which in oxides usually puts it 0.2 to 0.7 eV under the highest, and with nitrogen can put it further. Its conduction edge passes over up to as many empty levels that are spread over fewer than ten atoms.", "run_times": ["r²SCAN and HSE06 on the channel's crystal in our DFT code (4 atoms): 11 s on 16 vCPUs (Intel Xeon).", "melt, quench and vibrations of the glass with PET-MAD, 6 runs (105 atoms): 1,451 to 5,442 s each on 4 vCPUs (AMD EPYC, Intel Xeon).", "r²SCAN relaxation of the glass in our DFT code, 6 runs (105 atoms): 212 to 627 s each on 16 vCPUs (AMD EPYC, Intel Xeon).", "levels of the glass in our DFT code, once with HSE06 and twice with dielectric-dependent PBE0, 6 runs (105 atoms): 181 to 451 s each on 16 vCPUs (AMD EPYC).", "melt and quench of the insulator on the channel with PET-MAD, 10 runs (287 atoms): 630 to 2,578 s each on 16 vCPUs (AMD EPYC, Intel Xeon).", "r²SCAN relaxation of the stack in our DFT code, 10 runs (377 atoms): 400 to 928 s each on 16 vCPUs (AMD EPYC, Intel Xeon)."]}